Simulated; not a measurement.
{"material": "amorphous Si₅₀B₂₆Al₂₄ oxide", "nominal_atomic_percent": {"Al": 8.73, "B": 9.45, "O": 63.64, "Si": 18.18}, "how_its_cells_were_made": "The learned potential PET-MAD-S 1.6 cooled 6 melts of about 99 atoms (starting temperature 3900 to 4500 K) at 110 to 120 K/ps, with its pressure corrected to DFT's, to 45% of their starting temperature, and then to 300 K in a few ps. VASP, in r²SCAN+rVV10 without spin, then relaxed each glass's atoms and volume at 0 K. Springs kept the hot anions from pairing. So fast a quench leaves more disorder than a real glass has, and the composition may really crystallise or unmix.", "cell": "Number 2 of 6. One cell's values scatter about the glass's.", "atoms_in_the_cell": {"Al": 8, "B": 10, "O": 63, "Si": 18}, "structure": {"method": "A learned potential's quench, last relaxed in r²SCAN+rVV10 by our DFT code.", "cubic_cell_side_angstrom": 11.063, "positions_angstrom": {"Al": [[8.53, 1.69, 6.55], [1.86, 9.53, 4.39], [1.29, 7.05, 8.03], [9.88, 4.74, 3.01], [1.46, 6.59, 4.63], [4.63, 9.14, 8.67], [5.77, 0.85, 7.89], [1.77, 10.31, 8.54]], "B": [[11.06, 4.33, 10.3], [8.51, 6.97, 2.87], [3.75, 10.88, 6.84], [7.84, 2.8, 3.99], [4.77, 6.87, 7.19], [7.48, 5.26, 4.35], [7.85, 7.68, 10.76], [8.65, 4.26, 7.48], [2.9, 8.65, 6.51], [7.2, 10.13, 7.7]], "O": [[4.22, 8.17, 7.17], [5.76, 6.77, 8.12], [1.92, 8.68, 7.64], [2.88, 0.68, 1.12], [7.67, 2.24, 5.16], [10.16, 9.66, 7.19], [7.64, 6.52, 3.89], [8.86, 10.96, 2.79], [2.81, 2.55, 3.07], [8.61, 8.32, 2.7], [2.47, 10.9, 3.55], [6.04, 10.17, 8.46], [1.05, 4.63, 9.48], [1.38, 9.55, 1.42], [4.35, 3.82, 4.7], [3.45, 3.68, 9.01], [1.47, 10.62, 10.17], [6.58, 9.92, 3.47], [8.32, 4.21, 3.89], [3.56, 10.54, 8.24], [5.87, 4.55, 9.55], [4.45, 8.51, 10.21], [4.79, 0.75, 2.89], [2.75, 6.21, 8.47], [0.73, 6.39, 6.43], [8.62, 9.51, 5.03], [10.65, 5.68, 4.39], [1.08, 0.29, 7.4], [4.66, 0.74, 6.55], [9.7, 4.62, 6.63], [5.33, 3.65, 7.15], [5.18, 6.81, 1.01], [10.01, 1.03, 6.08], [7.61, 2.27, 2.79], [0.36, 0.96, 1.17], [0.42, 10.09, 5.1], [7.36, 6.54, 10.19], [10.51, 3.33, 2.25], [4.0, 4.83, 2.28], [7.94, 5.31, 7.99], [9.02, 1.65, 0.75], [4.43, 5.98, 6.24], [6.96, 8.58, 0.2], [0.4, 7.17, 0.83], [9.2, 6.08, 2.15], [3.16, 9.99, 5.99], [5.49, 1.96, 9.12], [8.39, 2.97, 7.71], [2.49, 7.96, 5.33], [3.13, 5.39, 10.97], [2.16, 5.11, 4.05], [6.62, 4.95, 5.31], [9.34, 7.24, 6.21], [7.46, 0.39, 7.3], [9.18, 7.87, 10.83], [1.09, 7.96, 3.41], [2.8, 7.23, 1.73], [0.11, 7.33, 9.22], [4.9, 9.47, 1.53], [6.77, 0.3, 1.26], [10.94, 3.06, 10.73], [7.74, 8.96, 7.39], [10.16, 5.31, 10.62]], "Si": [[10.28, 5.95, 5.96], [3.77, 6.03, 1.23], [5.02, 3.44, 8.74], [5.15, 4.56, 5.84], [3.25, 4.06, 3.51], [10.51, 2.27, 1.01], [10.99, 10.88, 6.39], [5.36, 8.34, 0.47], [8.19, 9.66, 3.5], [9.05, 8.81, 6.41], [8.08, 1.01, 1.88], [10.49, 6.93, 10.62], [2.63, 4.97, 9.5], [3.19, 0.98, 2.71], [1.51, 10.99, 0.66], [1.38, 7.99, 1.79], [5.72, 10.65, 2.29], [6.75, 5.76, 8.96]]}}, "density": {"method": "The volume that VASP's r²SCAN+rVV10 gave after the learned potential's quench.", "known_error": "It was 4% from the measured density (root mean square) in 45 oxide glasses and dense films.", "g_per_cm3": 2.25}, "thermal_conductivity": {"method": "Calculated by the harmonic theory of Allen and Feldman, in r²SCAN+rVV10 without spin, by our plane-wave PAW DFT code. That relaxed the cell's atoms again at its volume, to 0.003 eV/Å, and found its force constants by perturbation theory, at 500 eV and Γ. They were interpolated to 4×4×4 wavevectors, with the long-ranged forces of the Born charges. A mode's diffusivity sums its couplings to the others by the heat flux, and we gave that sum's delta function a Gaussian's standard deviation of 1.6 meV, which is four spacings of the lower half of the modes. The modes have Bose–Einstein statistics, and the structure is frozen at every temperature. Anharmonicity, the long free paths of sound waves, any electrons' heat and a film's interfaces are left out.", "known_error": "It usually reads low, and it failed its check on films. For about 55 bulk oxide glasses at room temperature, it gave a median 0.8 of the measured value, and 0.65 to 1.1 for eight in ten. About a quarter of those were measured as diffusivities, which we multiplied by our own heat capacities. For 19 oxide and nitride films the median was 0.8 too, but that range was 0.5 to 1.6, and it predicted the changes between one laboratory's films no better than assuming none. In–Zn and In–Ga–Zn oxides read 0.45 to 0.75, and no oxide of Hf or Zr could be checked. Other temperatures are nearly unchecked, and the cold values can be much lower still, as Si₃N₄'s was at 100 K.", "at_300_k_w_per_m_k": 0.848, "along_x_y_and_z_at_300_k_w_per_m_k": [0.831, 0.936, 0.776], "by_temperature_w_per_m_k": {"100 K": 0.421, "150 K": 0.586, "200 K": 0.701, "250 K": 0.785, "300 K": 0.848, "400 K": 0.934, "500 K": 0.988, "600 K": 1.02}}, "dielectric_response": {"method": "Perturbation theory in r²SCAN+rVV10 by our DFT code, on a shifted 2×2×2 mesh, with the ions' part from the harmonic modes at Γ. One soft mode can dominate that part in a cell.", "known_error": "These weren't themselves checked against measurements. In 356 oxide cells both constants were a median 2% above those of a method in VASP, whose static constant erred by about 25% against measured oxides. That one was 1.6 to 1.8 times too high for five of nine films with much La or Zr, and only 0.4 to 0.6 of the four highest measured constants, those of Nb₂O₅, SrTa₂O₆, LaLuO₃ and a bismuth borate.", "electronic_dielectric_constant": 2.23, "static_dielectric_constant": 4.47, "mean_born_charges_e": {"Al": 2.71, "B": 2.18, "O": -1.61, "Si": 3.23}}, "run_times": ["r²SCAN+rVV10 relaxation, perturbation theory with a field and Allen–Feldman sums in our DFT code (99 atoms): 392 s on 16 vCPUs (AMD EPYC)."]}